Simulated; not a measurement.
{"formula": "SrIn2O4", "space_group": "Pnma", "property": "core-level shift in X-ray photoemission", "of": {"line": "Sr 3d", "reference": "strontium, in space group 225"}, "method": {"name": "r²SCAN without spin–orbit coupling, with a core electron taken out of one atom in a supercell of 84 atoms, and the valence electrons relaxed (ΔSCF). Our own script subtracts the reference crystal's result", "program": "VASP 6.6.1, with our DFT code and pydefect 0.10.1 for a charged supercell's images", "known_error": "In our tests on 16 lines of oxides with a gap, 11 shifts were 0.4 to 1.5 eV above the measured ones, by 1.1 on average, and the others, which were Ti's and those of the narrow-gap Bi₂O₂Se, were up to 0.8 below them."}, "notes": ["The hole leaves the supercell charged. The screening part includes a correction of +0.47 eV for its periodic images, with the electrons' permittivity of 4.1 to 4.3 that our DFT code gives in r²SCAN.", "Counted from the valence band's top, as the known error's measurements of such crystals are too, a shift tells as much of that top as of the atom's charge. Counted from the Fermi level, as most spectra are, the line would lie higher by up to that top's real distance from the conduction band. The top is r²SCAN's, whose error differs between kinds of state, so a small shift between two crystals with unlike tops may be the functional's.", "A positive shift is a higher binding energy than the reference's. The initial-state part is from the level's depth in the ground state, and the screening part is positive where the hole is screened less well than in the reference. Satellites, vibrations and surfaces are left out.", "The level's depth is from the crystal's own cell, and the screening part from two runs of the supercell with the same settings, with the hole and without. There the hole's atom is a species of its own, and the others may have softer PAW files.", "The reference was calculated at its measured structure.", "The remaining notes are on the crystal's structure and ground state.", "The gap in r²SCAN is typically 20 to 30% too narrow, by our tests."], "structure": {"cell": {"a": 9.85, "b": 3.276, "c": 11.531}, "sites": [["Sr", "4c", 0.2442, 0.25, 0.1526], ["In", "4c", 0.0695, 0.25, 0.3887], ["In", "4c", 0.0812, 0.25, 0.8939], ["O", "4c", 0.0805, 0.25, 0.5745], ["O", "4c", 0.2933, 0.25, 0.8334], ["O", "4c", 0.3792, 0.25, 0.5211], ["O", "4c", 0.4774, 0.25, 0.2828]], "relaxed_in": "r²SCAN", "starting_structure": "a measured one from the Crystallography Open Database"}, "values": {"binding_energy_from_the_valence_band_top_eV": 130.91, "binding_energy_shift_eV": -3.29, "initial_state_part_eV": -4.88, "screening_part_eV": 1.58, "counted_from": "the valence band's top", "reference_counted_from": "the Fermi level"}, "ground_state": {"method": "r²SCAN", "program": "our DFT code", "energy_above_hull_meV_per_atom": 0, "magnetic_order": "none"}, "run_times": {"this_property": ["Our DFT code, r²SCAN DFPT permittivity and Born charges with their ground state (28 atoms, 60 k-points, 160-point k-mesh for the field's response in a reduced basis): 5.1 min on 16 vCPUs (Intel Xeon).", "pydefect, image-charge correction: 2 s on 4 vCPUs (Intel Xeon).", "Its runs, timed or not, include those on its reference."]}}